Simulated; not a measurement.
{"formula": "Cr2Pd9Ag", "space_group": "P4/mmm", "property": "altermagnetism and spin splitting", "method": {"name": "r²SCAN", "program": "dft", "known_error": "Its classing of a given order agreed with a second analysis for all 137 antiferromagnets in our tests, so it is as sure as the calculated order and structure."}, "notes": ["The remaining notes are on the crystal's structure and ground state.", "r²SCAN puts the magnetic metals Cr, Fe and Co too low in energy beside many of their compounds, so one that has been made can seem unstable, most of all where that element is among its competing phases.", "r²SCAN can give a metal moments that are too large, or that the real one lacks, and can choose the wrong order."], "structure": {"cell": {"a": 3.915, "c": 11.725}, "sites": [["Cr", "2g", 0, 0, 0.3342], ["Pd", "1c", 0.5, 0.5, 0], ["Pd", "2e", 0, 0.5, 0.5], ["Pd", "2h", 0.5, 0.5, 0.3367], ["Pd", "4i", 0, 0.5, 0.1732], ["Ag", "1a", 0, 0, 0]], "relaxed_in": "r²SCAN", "starting_structure": "a calculated one from the Alexandria database"}, "values": {"is_altermagnet": false, "largest_spin_moment_within_a_sphere_μB": 3.36}, "ground_state": {"method": "r²SCAN", "program": "dft", "energy_above_hull_meV_per_atom": 5, "magnetic_order": "antiferromagnetic"}, "notes_on_the_results": {"notes": ["In the calculated order, spins are opposed in all of the Cr–Cr pairs at 3.89 Å and in all at 3.91 Å. The real crystal's pattern can be another.", "It isn't an altermagnet, since a translation takes one spin's atoms to the other's, which makes the two spins' bands the same at every k-point. None of the orders that were searched is one."]}}